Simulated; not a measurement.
{"material": "amorphous Fe₆₂B₂₁Ga₁₇", "nominal_atomic_percent": {"B": 21.0, "Fe": 62.0, "Ga": 17.0}, "how_its_cells_were_made": "The learned potential PET-OMat-S 1.0 cooled 4 melts of about 100 atoms (starting temperature 2400 to 2700 K) at 66 to 74 K/ps, with its pressure corrected to DFT's, to 45% of their starting temperature, and then to 300 K in a few ps. VASP, in r²SCAN at one k-point, with collinear spin from a ferromagnetic start, then relaxed each glass's atoms and volume at 0 K. So fast a quench leaves more disorder than a real glass has, and the composition may really crystallise or unmix.", "cell": "Number 2 of 4. One cell's values scatter about the glass's.", "atoms_in_the_cell": {"B": 21, "Fe": 62, "Ga": 17}, "structure": {"method": "A learned potential's quench, relaxed in r²SCAN by VASP.", "cubic_cell_side_angstrom": 10.339, "positions_angstrom": {"B": [[1.11, 5.29, 5.74], [8.74, 4.22, 4.08], [0.34, 7.71, 7.96], [8.01, 3.7, 1.43], [3.77, 8.57, 3.92], [0.53, 2.28, 5.42], [7.97, 8.15, 5.71], [0.92, 8.97, 6.83], [8.01, 3.31, 8.99], [6.46, 10.02, 3.76], [3.31, 3.38, 5.09], [6.51, 4.22, 8.81], [1.07, 2.5, 1.26], [10.14, 1.41, 1.5], [4.49, 2.08, 5.02], [7.61, 0.93, 3.36], [6.97, 0.48, 0.35], [0.25, 8.38, 9.53], [2.87, 0.78, 2.82], [1.17, 9.82, 9.81], [1.97, 3.71, 2.14]], "Fe": [[7.15, 3.03, 3.18], [6.65, 2.67, 0.16], [4.92, 9.02, 8.37], [9.43, 2.94, 0.13], [3.59, 9.5, 1.89], [9.04, 8.9, 7.31], [0.35, 0.23, 5.53], [8.25, 10.06, 5.0], [8.16, 1.16, 9.08], [7.71, 6.03, 5.23], [3.55, 2.56, 3.27], [6.47, 2.44, 7.73], [5.61, 5.08, 6.94], [9.46, 9.88, 0.27], [1.8, 9.53, 3.67], [9.81, 4.02, 5.9], [2.49, 1.4, 5.31], [5.57, 8.42, 2.86], [1.53, 8.15, 0.86], [8.22, 1.59, 1.58], [4.39, 0.16, 4.12], [0.94, 1.55, 9.78], [1.24, 6.41, 9.48], [3.2, 10.26, 9.93], [7.39, 9.1, 9.39], [10.1, 8.26, 5.06], [1.4, 4.06, 10.33], [5.31, 3.98, 4.53], [7.82, 7.89, 3.67], [1.8, 3.43, 6.71], [8.76, 1.72, 6.64], [4.75, 3.83, 9.59], [9.7, 10.29, 3.06], [3.23, 2.05, 1.0], [3.42, 7.21, 2.4], [1.1, 1.79, 3.28], [7.39, 5.12, 0.09], [2.81, 9.05, 5.83], [3.29, 5.26, 0.65], [5.41, 0.88, 9.28], [3.27, 5.25, 5.78], [5.82, 8.86, 5.4], [3.44, 4.97, 3.25], [9.16, 2.15, 4.26], [1.32, 5.81, 2.12], [8.96, 7.08, 9.13], [5.57, 9.2, 0.55], [2.23, 8.47, 8.49], [1.44, 3.92, 4.27], [4.28, 3.04, 6.93], [7.58, 5.39, 2.71], [6.98, 10.21, 7.2], [9.93, 3.79, 2.4], [5.61, 6.2, 9.18], [1.76, 6.89, 6.77], [9.93, 5.89, 4.08], [6.41, 1.38, 5.08], [8.01, 4.91, 7.69], [7.61, 9.62, 1.97], [2.28, 0.35, 7.58], [1.42, 0.2, 1.43], [5.59, 1.01, 2.05]], "Ga": [[1.98, 6.95, 4.33], [10.21, 3.73, 8.31], [5.28, 6.43, 4.38], [9.75, 5.56, 0.6], [5.45, 6.22, 1.47], [5.14, 3.65, 1.81], [4.61, 0.52, 6.71], [4.24, 7.24, 6.92], [3.0, 2.33, 8.86], [9.67, 6.31, 6.75], [7.36, 3.56, 5.73], [6.92, 7.4, 7.48], [10.07, 7.89, 2.51], [3.73, 7.65, 10.21], [7.65, 7.44, 0.98], [3.11, 5.17, 8.32], [10.25, 0.46, 8.03]]}}, "density": {"method": "The volume that VASP's r²SCAN gave after the learned potential's quench.", "known_error": "Against 31 measured amorphous metals it was 3% high on average, and its root-mean-square error in a change was 9%.", "g_per_cm3": 7.33}}